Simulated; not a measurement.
{"formula": "Ca2Pd5Ga2Al", "space_group": "P4/mbm", "property": "Bader charges", "method": {"name": "r²SCAN, with Bader's analysis of the density", "program": "our DFT code", "known_error": "In our tests on over 100 crystals, our DFT code's and VASP's mean charges of an element differed by 0.01 e in the median, and by about 0.3 e at most, in perchlorates, where our DFT code's match a calculation with all the electrons."}, "notes": ["Sites are numbered by element in the order of the structure's list, and are given only where an element's atoms differ by 0.05 e or more.", "A Bader charge is not an oxidation state: in a salt it's usually smaller, and in an alloy it also counts how the atoms share the space.", "Our own script averages the atoms' charges, and gives any maximum of the density on a bond between two like atoms of a non-metal or metalloid to those atoms.", "Electrons between the atoms, as in an electride, count as an atom's unless the density has a maximum there."], "values": {"mean_charges_e": {"Ca": 1.38, "Pd": -0.96, "Ga": 0.26, "Al": 1.54}, "charges_of_unlike_sites_e": {"Pd1": -0.87, "Pd2": -0.99}, "mean_basin_volumes_Å3": {"Ca": 13.1, "Pd": 22.3, "Ga": 13.9, "Al": 8.9}}, "structure": {"cell": {"a": 10.207, "c": 3.344}, "sites": [["Ca", "4g", 0.1737, 0.6737, 0], ["Pd", "2c", 0, 0.5, 0.5], ["Pd", "8j", 0.0573, 0.1963, 0.5], ["Ga", "4g", 0.372, 0.872, 0], ["Al", "2a", 0, 0, 0]], "relaxed_in": "r²SCAN", "starting_structure": "a calculated one from the Alexandria database"}, "ground_state": {"method": "r²SCAN", "program": "our DFT code", "energy_above_hull_meV_per_atom": 86, "magnetic_order": "none"}, "run_times": {"this_property": ["Our DFT code, r²SCAN single point with Bader charges (20 atoms, 256 k-points): 35 s on 16 vCPUs (Intel Xeon)."]}}